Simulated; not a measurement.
{"conductor": "Ru (hcp)", "space_group": "P6_3/mmc (194)", "shape": "a free-standing (0001) film", "atoms_in_the_bare_cut's_repeat": "Ru14", "cover_on_the_upper_face": "O", "nominal_thickness_nm_at_r²SCAN's_lattice": 2.99, "series": ["The (0001) films of Ru (hcp), with O on the upper face", "Covers on the 2.99 nm (0001) film of Ru (hcp)"], "about": "The ballistic conductance counts the channels that are open along the current, with the atoms at rest. It's the most that this perfect periodic structure could pass, with ideal contacts, and isn't a resistivity: a real line conducts far less once it's longer than a mean free path, and roughness can scatter its surface's states most.", "method": "Plane-wave PAW DFT in VASP, in r²SCAN, PBEsol and RPBE, at 450 eV, with the datasets O and Ru_pv, about 13 Å of vacuum and no dipole correction. The structure is r²SCAN's, and in PBEsol and RPBE it's scaled evenly to that method's own bulk volume, without being relaxed again. The self-consistent run, which gives the work function, has a Gaussian smearing of 0.06 eV, and k-points that span 60 Å or more. In its fixed potential we took the bands and their slopes at 170 k-points in r²SCAN. Our own script then continued each level linearly across its cell of that mesh, found the chemical potential at 300 K, and averaged the number of open channels over the electrons' energies. The bulk's values are calculated likewise, along the same direction. The nominal thickness is that of a layer that holds the conductor's atoms at the bulk's mean volume for an atom. The adsorption energy is over the bare film and half of a molecule of O2, at 0 K and with no zero-point energy, so a negative one binds. 1 fΩ m² is 10⁻¹⁵ Ω m², and one quantum is 77.5 µS.", "structure_found_by": "It's a flat cut through the crystal. It keeps r²SCAN's bulk lattice along its plane, in the shortest repeat. PBEsol relaxed all its atoms, both as cut and from a shaken start with no symmetry. The shaken one ended no lower, to within 6 meV, so r²SCAN then relaxed the other. Longer repeats and other packings weren't searched, so it needn't be the lowest form, and a real film might reconstruct or break up. One O atom in each 2 of those repeats was then set on the upper face at 6 places in turn, and the whole film was shaken and relaxed in PBEsol. Those ended up to 0.40 eV apart, and r²SCAN relaxed the lowest, in any symmetry that it nearly had and that cost it no energy. Other coverages, other orders and starts beneath the face weren't tried. The cover has one atom in every 2 repeats of the bare film, or 7.9 per nm². It's perfectly ordered, so it changes the bands but scatters nothing. Its atoms lie 2.7 Å apart, in rows that are 4.7 Å apart and run at 60° to [11-20] and 30° to [1-100]. r²SCAN's relaxation has 0.1 eV of smearing, and k-points that span 40 Å or more. With those it also tried a start with parallel moments and one with mixed signs. No moment of 0.1 μB stayed that lowers the cell by 3 meV, so the final runs start with no spin.", "tests": "Our sums gave free electrons' exact conductance within 1% in one, two and three dimensions, but they can miscount at a node or a small gap, usually upwards, unless the mesh there is very fine. Several metals' bulk conductances are within about 1% of those that a second code, our DFT code, gave by another method, and CoSi's and CuAl2's within 3%. A finer mesh moved most tested bulks' by at most about 1%. In seven films, of Cu, Ru, Mo, NiAl, MoP, CoSi and NbAs, a cutoff of 600 eV, 5 Å more vacuum, denser k-points or a finer mesh for the bands moved r²SCAN's conductance by at most 1.1%, its excess energy by 0.4% and its work function by 0.03 eV (0.7%). ", "lab_check": "The conductance hasn't been checked against measurements. The work functions missed our check, on 24 clean faces of ten elements, in films of 1.5 nm or more, against Derry, Kern and Worth's recommended values (as arXiv:1902.07811 quotes them). On average r²SCAN's were 0.28 eV (5.9%) off, PBEsol's 0.20 eV (4.2%) and RPBE's 0.41 eV (8.7%), mostly too low, where our mark was 5%. Their changes between faces were 38 to 43% off, against a mark of 35%, though about 89% had the right sign.", "results": {"r²SCAN": {"ballistic_conductance_along": {"[11-20]": {"in_quanta_of_2e2_over_h_per_nm_of_width": 49.5, "per_area_of_the_cross_section_per_fOhm_m2": 1.29, "the_bulk's_per_fOhm_m2": 1.46, "over_the_bulk's": 0.881, "over_the_bare_film's": 0.854, "quanta_with_the_chemical_potential_shifted_by_eV": {"-0.2": 48.4, "-0.1": 48.8, "+0.1": 50.6, "+0.2": 51.4}, "conductivity_over_the_bulk's_if_all_states_had_one_lifetime": 0.682}, "[1-100]": {"in_quanta_of_2e2_over_h_per_nm_of_width": 51.2, "per_area_of_the_cross_section_per_fOhm_m2": 1.33, "the_bulk's_per_fOhm_m2": 1.41, "over_the_bulk's": 0.946, "over_the_bare_film's": 0.903, "quanta_with_the_chemical_potential_shifted_by_eV": {"-0.2": 51.0, "-0.1": 50.3, "+0.1": 51.9, "+0.2": 52.5}, "conductivity_over_the_bulk's_if_all_states_had_one_lifetime": 0.74}}, "density_of_states_at_the_chemical_potential_per_eV_and_atom_of_the_conductor": 0.884, "the_bulk's_density_of_states": 0.771, "mean_of_the_two_faces'_work_functions_eV": 5.35, "adsorption_energy_eV_per_atom": -2.84}, "PBEsol": {"lengths_scaled_by": 0.9942, "ballistic_conductance_along": {"[11-20]": {"in_quanta_of_2e2_over_h_per_nm_of_width": 49.9, "per_area_of_the_cross_section_per_fOhm_m2": 1.3, "the_bulk's_per_fOhm_m2": 1.47, "over_the_bulk's": 0.886, "over_the_bare_film's": 0.861, "quanta_with_the_chemical_potential_shifted_by_eV": {"-0.2": 49.0, "-0.1": 49.1, "+0.1": 50.8, "+0.2": 51.6}, "conductivity_over_the_bulk's_if_all_states_had_one_lifetime": 0.684}, "[1-100]": {"in_quanta_of_2e2_over_h_per_nm_of_width": 51.6, "per_area_of_the_cross_section_per_fOhm_m2": 1.35, "the_bulk's_per_fOhm_m2": 1.42, "over_the_bulk's": 0.951, "over_the_bare_film's": 0.911, "quanta_with_the_chemical_potential_shifted_by_eV": {"-0.2": 51.4, "-0.1": 50.6, "+0.1": 52.2, "+0.2": 52.8}, "conductivity_over_the_bulk's_if_all_states_had_one_lifetime": 0.744}}, "density_of_states_at_the_chemical_potential_per_eV_and_atom_of_the_conductor": 0.905, "the_bulk's_density_of_states": 0.777, "mean_of_the_two_faces'_work_functions_eV": 5.42, "adsorption_energy_eV_per_atom": -2.91}, "RPBE": {"lengths_scaled_by": 1.0099, "ballistic_conductance_along": {"[11-20]": {"in_quanta_of_2e2_over_h_per_nm_of_width": 49.4, "per_area_of_the_cross_section_per_fOhm_m2": 1.27, "the_bulk's_per_fOhm_m2": 1.43, "over_the_bulk's": 0.885, "over_the_bare_film's": 0.858, "quanta_with_the_chemical_potential_shifted_by_eV": {"-0.2": 47.9, "-0.1": 48.6, "+0.1": 50.3, "+0.2": 51.1}, "conductivity_over_the_bulk's_if_all_states_had_one_lifetime": 0.682}, "[1-100]": {"in_quanta_of_2e2_over_h_per_nm_of_width": 51.1, "per_area_of_the_cross_section_per_fOhm_m2": 1.31, "the_bulk's_per_fOhm_m2": 1.38, "over_the_bulk's": 0.95, "over_the_bare_film's": 0.907, "quanta_with_the_chemical_potential_shifted_by_eV": {"-0.2": 50.4, "-0.1": 50.1, "+0.1": 51.7, "+0.2": 52.3}, "conductivity_over_the_bulk's_if_all_states_had_one_lifetime": 0.739}}, "density_of_states_at_the_chemical_potential_per_eV_and_atom_of_the_conductor": 0.981, "the_bulk's_density_of_states": 0.845, "mean_of_the_two_faces'_work_functions_eV": 5.18, "adsorption_energy_eV_per_atom": -2.37}}, "agreement_on_the_conductance_per_area": {"[11-20]": {"range_across_methods_as_percent_of_their_mean": 3, "it_is": "below the bulk's in every method"}, "[1-100]": {"range_across_methods_as_percent_of_their_mean": 3, "it_is": "below the bulk's in every method"}}, "inside_the_film": {"about": "In r²SCAN. The shares of the conductance along [11-20] weigh each state by its projections on the atoms' spheres, which favour d orbitals.", "layers": 14, "spacings_of_the_top_layers_in_the_bulk_and_here_A": [[2.132, 2.118], [2.132, 2.149], [2.132, 2.136]], "the_cover": {"atoms_per_nm2": 7.9, "height_over_the_conductor's_highest_atom_A": 1.16, "bonds_within_1.25_times_its_shortest_A": {"Ru": [1.98, 2.0, 2.0]}, "percent_of_the_conductance": 0.5}, "percent_of_the_conductance_by_layer_from_the_top": [["Ru2", 8.0], ["Ru2", 7.1], ["Ru2", 6.2], ["Ru2", 6.6], ["Ru2", 6.7], ["Ru2", 6.9], ["Ru2", 7.3], ["Ru2", 7.2], ["Ru2", 6.8], ["Ru2", 7.2], ["Ru2", 6.9], ["Ru2", 6.8], ["Ru2", 6.5], ["Ru2", 9.3]], "surface_states": {"about": "States with over three quarters of their weight within 5 Å of the outermost atoms. We haven't tested which of them are topological.", "percent_of_the_conductance": 3, "percent_of_the_atoms_that_lie_there": 38}}, "structure_in_r²SCAN": {"repeat_A": [[4.063, 2.3457, 0.0], [-1.3543, 2.3458, 0.0]], "currents'_directions": {"[11-20]": [1.0, 0.0, 0.0], "[1-100]": [0.0, -1.0, 0.0]}, "atoms_A": [["Ru", 2.705, 1.574, 7.547], ["Ru", 1.352, 0.793, 9.596], ["Ru", 2.706, 1.575, 11.734], ["Ru", 1.353, 0.793, 13.882], ["Ru", 2.705, 1.574, 16.015], ["Ru", 1.35, 0.792, 18.144], ["Ru", 2.703, 1.573, 20.281], ["Ru", 1.349, 0.791, 22.415], ["Ru", 2.703, 1.573, 24.549], ["Ru", 1.35, 0.792, 26.683], ["Ru", 2.706, 1.575, 28.81], ["Ru", 1.351, 0.792, 30.937], ["Ru", 2.719, 1.582, 33.093], ["Ru", 1.298, 0.762, 35.19], ["Ru", 4.06, 3.92, 7.546], ["Ru", 2.707, 3.139, 9.597], ["Ru", 4.06, 3.92, 11.736], ["Ru", 2.708, 3.139, 13.884], ["Ru", 4.058, 3.919, 16.018], ["Ru", 2.706, 3.138, 18.149], ["Ru", 4.055, 3.917, 20.286], ["Ru", 2.704, 3.137, 22.425], ["Ru", 4.054, 3.917, 24.561], ["Ru", 2.705, 3.138, 26.695], ["Ru", 4.053, 3.916, 28.835], ["Ru", 2.708, 3.14, 30.98], ["Ru", 4.045, 3.912, 33.121], ["Ru", 2.751, 3.164, 35.26], ["O", 2.646, 1.54, 36.418]]}, "run_times": ["r²SCAN relaxation of a bulk crystal, in VASP, 2 runs (2 atoms): 24 to 67 s each on 16 vCPUs (AMD EPYC).", "r²SCAN bands of a bulk crystal, in VASP (2 atoms): 178 s on 16 vCPUs (AMD EPYC).", "PBEsol relaxation of a bulk crystal, in VASP, 2 runs (2 atoms): 9 to 29 s each on 16 vCPUs (AMD EPYC).", "PBEsol bands of a bulk crystal, in VASP (2 atoms): 74 s on 16 vCPUs (AMD EPYC).", "RPBE relaxation of a bulk crystal, in VASP, 2 runs (2 atoms): 18 to 44 s each on 16 vCPUs (AMD EPYC, Intel Xeon).", "RPBE bands of a bulk crystal, in VASP (2 atoms): 67 s on 16 vCPUs (AMD EPYC).", "PBEsol relaxation of a film, in VASP, 2 runs (14 atoms): 751 to 1,420 s each on 16 vCPUs (AMD EPYC).", "r²SCAN relaxation of a film, in VASP (14 atoms): 1,174 s on 16 vCPUs (AMD EPYC).", "r²SCAN single point of a film, in VASP, 3 runs (14 atoms): 983 to 2,124 s each on 16 vCPUs (AMD EPYC, Intel Xeon).", "r²SCAN bands of a film, in VASP, 2 runs (14 atoms): 1,431 to 3,417 s each on 16 vCPUs (AMD EPYC, Intel Xeon).", "r²SCAN single point of a bulk crystal, in VASP (2 atoms): 41 s on 16 vCPUs (AMD EPYC).", "single point or bands in VASP, with no result, 2 runs: 1,535 to 1,971 s each on 16 vCPUs (AMD EPYC).", "PBEsol bands of a film, in VASP (14 atoms): 793 s on 16 vCPUs (Intel Xeon).", "PBEsol single point of a bulk crystal, in VASP (2 atoms): 17 s on 16 vCPUs (AMD EPYC).", "RPBE bands of a film, in VASP (14 atoms): 729 s on 16 vCPUs (Intel Xeon).", "RPBE single point of a bulk crystal, in VASP (2 atoms): 25 s on 16 vCPUs (Intel Xeon).", "PBEsol relaxation of a film, in VASP, 7 runs (29 atoms): 766 to 9,245 s each on 32 vCPUs (AMD EPYC, Intel Xeon).", "PBEsol relaxation of a film, in VASP, which ended unfinished (29 atoms): 7,848 s on 32 vCPUs (AMD EPYC).", "r²SCAN relaxation of a film, in VASP (29 atoms): 7,690 s on 32 vCPUs (Intel Xeon).", "r²SCAN single point of a film, in VASP, 2 runs (29 atoms): 4,197 to 6,173 s each on 32 vCPUs (AMD EPYC, Intel Xeon).", "r²SCAN bands of a film, in VASP (29 atoms): 9,295 s on 32 vCPUs (AMD EPYC).", "r²SCAN relaxation of a molecule, in VASP, 2 runs (2 atoms): 24 to 63 s each on 16 vCPUs (AMD EPYC).", "r²SCAN single point of a molecule, in VASP (2 atoms): 34 s on 16 vCPUs (AMD EPYC).", "PBEsol bands of a film, in VASP (29 atoms): 5,502 s on 32 vCPUs (AMD EPYC).", "PBEsol single point of a film, in VASP (14 atoms): 837 s on 16 vCPUs (Intel Xeon).", "PBEsol relaxation of a molecule, in VASP, 2 runs (2 atoms): 14 to 30 s each on 16 vCPUs (AMD EPYC).", "PBEsol single point of a molecule, in VASP (2 atoms): 14 s on 16 vCPUs (AMD EPYC).", "RPBE bands of a film, in VASP (29 atoms): 3,289 s on 32 vCPUs (AMD EPYC).", "RPBE single point of a film, in VASP (14 atoms): 681 s on 16 vCPUs (AMD EPYC).", "RPBE relaxation of a molecule, in VASP, 2 runs (2 atoms): 17 to 28 s each on 16 vCPUs (AMD EPYC).", "RPBE single point of a molecule, in VASP (2 atoms): 13 s on 16 vCPUs (AMD EPYC)."]}